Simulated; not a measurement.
{"series": "Ions by the loss of NH2 from RuFₙ(NH2), in the gas", "what_changes": "the number of F ligands, n", "about": "These values are gathered from the members' own records, and the series may have further members that aren't given here. A pair of members is compared in the methods that have both. The methods disagree on it if two put it in opposite orders, each by more than any stated margin, and it's otherwise too close to tell if one is within that margin. Signs are counted likewise. A percentage is null where the mean size is within the margin. Agreement between methods doesn't show that they're right.", "quantities": [{"quantity": "the threshold at 0 K of dissociative attachment, with the electron on what is lost, in eV", "methods_and_checks": ["A threshold is the least energy that an electron has to bring for the parts at rest, with no barrier or resonance calculated, and a negative one means that the step gives out energy. Single points in PySCF, in a triple-zeta basis with diffuse functions (quadruple zeta for CCSD(T)), on ωB97X-D3(BJ) structures, with a shared spin–orbit shift and, unless the value is vertical, zero-point energy. A member may never have been made. Each ion has the lowest form that any start reached. Other isomers weren't searched for, and may lie lower. Thresholds of attachment aren't checked against measurements."], "members": [{"member": "e⁻ + Ru(NH2) → Ru + NH2⁻", "note": "One determinant may give only part of the spin–orbit lowering of the free Ru, so thresholds that produce it may be too high.", "ωB97M-V": 2.15, "PBE0-D3(BJ)": 2.08, "r²SCAN-D4": 2.16, "B2GP-PLYP-D3(BJ)": 2.0, "CCSD(T)": 1.92}, {"member": "e⁻ + RuF(NH2) → RuF + NH2⁻", "ωB97M-V": 2.53, "PBE0-D3(BJ)": 2.83, "r²SCAN-D4": 2.94, "B2GP-PLYP-D3(BJ)": 2.72, "CCSD(T)": 2.78}, {"member": "e⁻ + RuF2(NH2) → RuF2 + NH2⁻", "note": "The methods disagree on the spin of RuF2(NH2): the quartet is lower in PBE0-D3(BJ) and r²SCAN-D4, by up to 0.06 eV. The relaxed RuF2(NH2) is taken as the doublet in every method.", "ωB97M-V": 1.47, "PBE0-D3(BJ)": 1.53, "r²SCAN-D4": 1.63, "B2GP-PLYP-D3(BJ)": 1.45, "CCSD(T)": 1.34}, {"member": "e⁻ + RuF3(NH2) → RuF3 + NH2⁻", "note": "The singlet of RuF3(NH2) lies too close to its quintet to be sure of its spin. The triplet of RuF3(NH2) lies too close to its quintet to be sure of its spin.", "ωB97M-V": 1.61, "PBE0-D3(BJ)": 1.95, "r²SCAN-D4": 2.21, "B2GP-PLYP-D3(BJ)": 1.76, "CCSD(T)": 1.78}], "agreement": {"margin": 0.05, "all methods": {"on_each_member's_sign": {"agree": 4, "disagree": 0}, "on_each_pair's_order": {"agree": 5, "disagree": 0, "too_close_to_tell": 1}}, "PBE0-D3(BJ) against ωB97M-V": {"on_each_member's_sign": {"agree": 4, "disagree": 0}, "on_each_pair's_order": {"agree": 6, "disagree": 0}, "mean_difference": 0.158, "mean_absolute_difference_as_percent_of_the_mean_size": 9.9, "mean_absolute_difference_in_changes_between_members_as_percent_of_their_mean_size": 39.5}, "r²SCAN-D4 against ωB97M-V": {"on_each_member's_sign": {"agree": 4, "disagree": 0}, "on_each_pair's_order": {"agree": 5, "disagree": 0, "too_close_to_tell": 1}, "mean_difference": 0.295, "mean_absolute_difference_as_percent_of_the_mean_size": 15.2, "mean_absolute_difference_in_changes_between_members_as_percent_of_their_mean_size": 54.3}, "B2GP-PLYP-D3(BJ) against ωB97M-V": {"on_each_member's_sign": {"agree": 4, "disagree": 0}, "on_each_pair's_order": {"agree": 6, "disagree": 0}, "mean_difference": 0.0425, "mean_absolute_difference_as_percent_of_the_mean_size": 6.6, "mean_absolute_difference_in_changes_between_members_as_percent_of_their_mean_size": 32.0}, "CCSD(T) against ωB97M-V": {"on_each_member's_sign": {"agree": 4, "disagree": 0}, "on_each_pair's_order": {"agree": 6, "disagree": 0}, "mean_difference": 0.015, "mean_absolute_difference_as_percent_of_the_mean_size": 10.1, "mean_absolute_difference_in_changes_between_members_as_percent_of_their_mean_size": 46.8}}}, {"quantity": "the threshold at 0 K of dissociative ionisation, in eV", "methods_and_checks": ["A threshold is the least energy that an electron has to bring for the parts at rest, with no barrier or resonance calculated, and a negative one means that the step gives out energy. Single points in PySCF, in a triple-zeta basis with diffuse functions (quadruple zeta for CCSD(T)), on ωB97X-D3(BJ) structures, with a shared spin–orbit shift and, unless the value is vertical, zero-point energy. A member may never have been made. Each ion has the lowest form that any start reached. Other isomers weren't searched for, and may lie lower. The check that follows covers only the members that are marked as within it. On 16 measured thresholds of dissociative ionisation (of halomethanes, three hydrides and three carbonyls), ωB97M-V is off by a mean of 0.25 eV (2.1%), which passes the limit of 3% that was set beforehand, as do its trends."], "members": [{"member": "e⁻ + Ru(NH2) → Ru⁺ + NH2 + 2 e⁻", "note": "One determinant may give only part of the spin–orbit lowering of the free Ru⁺, so thresholds that produce it may be too high.", "ωB97M-V": 9.7, "PBE0-D3(BJ)": 9.93, "r²SCAN-D4": 10.2, "B2GP-PLYP-D3(BJ)": 9.79, "CCSD(T)": 9.86}, {"member": "e⁻ + RuF(NH2) → RuF⁺ + NH2 + 2 e⁻", "ωB97M-V": 11.52, "PBE0-D3(BJ)": 11.58, "r²SCAN-D4": 11.63, "B2GP-PLYP-D3(BJ)": 11.57, "CCSD(T)": 11.64}, {"member": "e⁻ + RuF2(NH2) → RuF2⁺ + NH2 + 2 e⁻", "note": "The methods disagree on the spin of RuF2(NH2): the quartet is lower in PBE0-D3(BJ) and r²SCAN-D4, by up to 0.06 eV. The relaxed RuF2(NH2) is taken as the doublet in every method.", "ωB97M-V": 12.43, "PBE0-D3(BJ)": 12.38, "r²SCAN-D4": 12.37, "B2GP-PLYP-D3(BJ)": 12.5, "CCSD(T)": 12.55}, {"member": "e⁻ + RuF3(NH2) → RuF3⁺ + NH2 + 2 e⁻", "note": "The methods disagree on the spin of RuF3⁺: the quintet is lower in PBE0-D3(BJ) and r²SCAN-D4, by up to 0.10 eV. The relaxed RuF3⁺ is taken as the triplet in every method. The singlet of RuF3(NH2) lies too close to its quintet to be sure of its spin. Its own record has more doubts.", "ωB97M-V": 12.99, "PBE0-D3(BJ)": 13.09, "r²SCAN-D4": 13.08, "B2GP-PLYP-D3(BJ)": 12.99, "CCSD(T)": 13.19}], "agreement": {"margin": 0.05, "all methods": {"on_each_member's_sign": {"agree": 4, "disagree": 0}, "on_each_pair's_order": {"agree": 6, "disagree": 0}}, "PBE0-D3(BJ) against ωB97M-V": {"on_each_member's_sign": {"agree": 4, "disagree": 0}, "on_each_pair's_order": {"agree": 6, "disagree": 0}, "mean_difference": 0.085, "mean_absolute_difference_as_percent_of_the_mean_size": 0.9, "mean_absolute_difference_in_changes_between_members_as_percent_of_their_mean_size": 8.2}, "r²SCAN-D4 against ωB97M-V": {"on_each_member's_sign": {"agree": 4, "disagree": 0}, "on_each_pair's_order": {"agree": 6, "disagree": 0}, "mean_difference": 0.16, "mean_absolute_difference_as_percent_of_the_mean_size": 1.6, "mean_absolute_difference_in_changes_between_members_as_percent_of_their_mean_size": 15.8}, "B2GP-PLYP-D3(BJ) against ωB97M-V": {"on_each_member's_sign": {"agree": 4, "disagree": 0}, "on_each_pair's_order": {"agree": 6, "disagree": 0}, "mean_difference": 0.0525, "mean_absolute_difference_as_percent_of_the_mean_size": 0.5, "mean_absolute_difference_in_changes_between_members_as_percent_of_their_mean_size": 2.7}, "CCSD(T) against ωB97M-V": {"on_each_member's_sign": {"agree": 4, "disagree": 0}, "on_each_pair's_order": {"agree": 6, "disagree": 0}, "mean_difference": 0.15, "mean_absolute_difference_as_percent_of_the_mean_size": 1.3, "mean_absolute_difference_in_changes_between_members_as_percent_of_their_mean_size": 2.6}}}, {"quantity": "the threshold at 0 K of dissociative attachment, with the electron on what remains, in eV", "methods_and_checks": ["A threshold is the least energy that an electron has to bring for the parts at rest, with no barrier or resonance calculated, and a negative one means that the step gives out energy. Single points in PySCF, in a triple-zeta basis with diffuse functions (quadruple zeta for CCSD(T)), on ωB97X-D3(BJ) structures, with a shared spin–orbit shift and, unless the value is vertical, zero-point energy. A member may never have been made. Each ion has the lowest form that any start reached. Other isomers weren't searched for, and may lie lower. Thresholds of attachment aren't checked against measurements."], "members": [{"member": "e⁻ + Ru(NH2) → Ru⁻ + NH2", "note": "One determinant may give only part of the spin–orbit lowering of the free Ru⁻, so thresholds that produce it may be too high.", "ωB97M-V": 1.87, "PBE0-D3(BJ)": 1.85, "r²SCAN-D4": 1.85, "B2GP-PLYP-D3(BJ)": 1.78, "CCSD(T)": 1.62}, {"member": "e⁻ + RuF(NH2) → RuF⁻ + NH2", "ωB97M-V": 2.07, "PBE0-D3(BJ)": 2.12, "r²SCAN-D4": 2.02, "B2GP-PLYP-D3(BJ)": 2.04, "CCSD(T)": 1.94}, {"member": "e⁻ + RuF2(NH2) → RuF2⁻ + NH2", "note": "The methods disagree on the spin of RuF2(NH2): the quartet is lower in PBE0-D3(BJ) and r²SCAN-D4, by up to 0.06 eV. The relaxed RuF2(NH2) is taken as the doublet in every method.", "ωB97M-V": 0.13, "PBE0-D3(BJ)": 0.25, "r²SCAN-D4": 0.28, "B2GP-PLYP-D3(BJ)": 0.1, "CCSD(T)": 0.05}, {"member": "e⁻ + RuF3(NH2) → RuF3⁻ + NH2", "note": "The singlet of RuF3(NH2) lies too close to its quintet to be sure of its spin. The triplet of RuF3(NH2) lies too close to its quintet to be sure of its spin.", "ωB97M-V": -0.71, "PBE0-D3(BJ)": -0.3, "r²SCAN-D4": 0.08, "B2GP-PLYP-D3(BJ)": -0.62, "CCSD(T)": -0.62}], "agreement": {"margin": 0.05, "all methods": {"on_each_member's_sign": {"agree": 2, "disagree": 1, "too_close_to_tell": 1}, "on_each_pair's_order": {"agree": 6, "disagree": 0}}, "PBE0-D3(BJ) against ωB97M-V": {"on_each_member's_sign": {"agree": 4, "disagree": 0}, "on_each_pair's_order": {"agree": 6, "disagree": 0}, "mean_difference": 0.14, "mean_absolute_difference_as_percent_of_the_mean_size": 12.6, "mean_absolute_difference_in_changes_between_members_as_percent_of_their_mean_size": 13.5}, "r²SCAN-D4 against ωB97M-V": {"on_each_member's_sign": {"agree": 3, "disagree": 1}, "on_each_pair's_order": {"agree": 6, "disagree": 0}, "mean_difference": 0.218, "mean_absolute_difference_as_percent_of_the_mean_size": 21.1, "mean_absolute_difference_in_changes_between_members_as_percent_of_their_mean_size": 26.7}, "B2GP-PLYP-D3(BJ) against ωB97M-V": {"on_each_member's_sign": {"agree": 4, "disagree": 0}, "on_each_pair's_order": {"agree": 6, "disagree": 0}, "mean_difference": -0.015, "mean_absolute_difference_as_percent_of_the_mean_size": 5.0, "mean_absolute_difference_in_changes_between_members_as_percent_of_their_mean_size": 5.4}, "CCSD(T) against ωB97M-V": {"on_each_member's_sign": {"agree": 3, "disagree": 0, "too_close_to_tell": 1}, "on_each_pair's_order": {"agree": 6, "disagree": 0}, "mean_difference": -0.0925, "mean_absolute_difference_as_percent_of_the_mean_size": 11.5, "mean_absolute_difference_in_changes_between_members_as_percent_of_their_mean_size": 10.6}}}]}